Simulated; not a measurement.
{"fragment": "CH3NCHC(CH2)OH", "formula": "C4H7NO", "face": "NiSi(010)", "about": "Part of a network of reactions for the thermal atomic layer deposition of NiSi on itself. The slab was cut from the crystal at rev-vdW-DF2's lattice (a = 5.156, b = 3.364, c = 5.600 Å), and is 6.7 Å thick, with its lowest 40% of atoms held and Ni and Si outermost. In rev-vdW-DF2 its surface energy is 16% above that of the lowest face that was tried, (111), at chemical potentials midway between those of the film's equilibria with its two neighbouring solids. In rev-vdW-DF2's tests of this slab with Cl, CO and an adatom, a finer k-mesh than the energies' moved an energy of adsorption by up to 0.01 eV (0.9%), a wider cell (where the site was the same) by 0.05 eV (3.9%), and more held layers by 0.03 eV (2.3%), where the percentages are of those energies' mean size. Large adsorbates in the wide cell also shift the top atoms sideways, by up to 0.5 Å, which those tests don't cover. ", "method": "Plane-wave PAW DFT. rev-vdW-DF2 made the structures and vibrations, from starts that learned potentials proposed, and r²SCAN+rVV10, optB88-vdW and RPBE are single points on those structures. optB88-vdW is close kin to rev-vdW-DF2, so their agreement shows little, and RPBE has no dispersion, so it binds large fragments too weakly. A star marks what is adsorbed. Each fragment is alone in its cell on a clean face, where a film that grows is crowded and rough. Energies are electronic, with no zero-point energy unless they say so. The slab is Ni40Si40, with its lowest 32 atoms held, in a cell of 1.16 nm² by 22.5 Å, with a dipole correction. Its k-mesh is 2×2 shifted for structures and 3×3 shifted for energies, which are extrapolated from a Gaussian smearing of 0.2 eV. Each energy had a search for lower electronic states. rev-vdW-DF2's also tested for a magnet, and the other methods have spin only where it found one. Free molecules and solids were relaxed in rev-vdW-DF2 too, in cells and meshes of their own, and each method has one cutoff for them and the slab. Atoms count as bonded within 1.22 times the sum of their covalent radii plus 0.1 Å, and hollows of different stacking aren't told apart. Wavenumbers are with the slab held still, so by the reduced mass the stretch of a bond to one of its atoms is too low, by up to about half where that atom is much the lighter.", "search": "The learned potential PET-MAD relaxed 112 starts, which were made by docking it at random sites. It then tried 96 changes to the lowest. Another learned potential relaxed 144 more starts. DFT relaxed 5 of the proposed structures.", "known_errors": ["Against 9 binding energies of H, O and small molecules on Ru, Rh and Ir, derived from measurements, the mean absolute error was 0.33 eV (29% of the mean size) in rev-vdW-DF2, 0.49 (43%) in r²SCAN+rVV10, 0.33 (29%) in optB88-vdW and 0.29 (25%) in RPBE. In rev-vdW-DF2, all of them were too strong. RPBE's error is mostly that of NH₃ and two alkanes, which it binds too weakly or not at all. In rev-vdW-DF2, 7 differences between them of over 0.2 eV (0.61 on average) were 25% off, and 100% had the right sign. So rev-vdW-DF2 missed our pass mark (0.2 eV and 25%, with differences under 50% off and 85% right in sign). Trends between faces are barely tested. No measured case had a halogen, a precursor or a large ligand, or was on Mo or a compound.", "A random 75 early fragments were searched again, about three times as hard and from another seed. In rev-vdW-DF2 that found a state over 0.1 eV lower (3% of a mean formation energy) in 6 of them, by at most 0.8 eV. The larger ones among them had had about 50 to 65 starts on PET-MAD, where later ones have 112."], "first_starts_that_became_something_else_on_PET-MAD": {"CH3NHCHC(CH2)O*": 3, "cyclo[C(CH2)(OH)CHN(CH3)]*": 1, "CH2NCHC(CH2)OH* + H*": 1}, "adsorption_energy_eV": {"reaction": "CH3NCHC(CH2)OH(g) → CH3NCHC(CH2)OH*", "rev-vdW-DF2": -2.71, "r²SCAN+rVV10": -3.23, "optB88-vdW": -2.68, "RPBE": -1.23, "range": "2.00 eV, 81% of their mean size (0.55 eV without RPBE)", "signs": "agree"}, "formation_energy_eV": {"reaction": "4 CH4(g) + H2O(g) + NH3(g) → CH3NCHC(CH2)OH* + 7 H2(g)", "rev-vdW-DF2": 3.11, "r²SCAN+rVV10": 3.34, "optB88-vdW": 3.06, "RPBE": 5.24, "range": "2.18 eV, 59% of their mean size (0.28 eV without RPBE)", "signs": "agree"}, "desorption": {"about": "Whole, by detailed balance with an ideal gas, assuming that every collision sticks with no barrier, on 15 sites a nm². It may react sooner. The adsorbate's atoms vibrate harmonically on a rigid slab, with imaginary modes and those under 50 cm⁻¹ raised to that, which understates the entropy of what is loosely bound.", "°C": [200, 300, 400], "rev-vdW-DF2_zero_point_change_on_adsorbing_eV": 0.02, "free_energy_of_adsorption_at_10_Pa_eV": {"rev-vdW-DF2": [-1.24, -0.93, -0.63], "r²SCAN+rVV10": [-1.75, -1.45, -1.14], "optB88-vdW": [-1.21, -0.9, -0.6], "RPBE": [0.25, 0.55, 0.86]}, "log10_rate_constant_per_s": {"rev-vdW-DF2": [-9.3, -4.3, -0.8], "r²SCAN+rVV10": [-14.7, -8.8, -4.7], "optB88-vdW": [-8.9, -4.0, -0.6], "RPBE": [6.6, 8.8, 10.3], "range": [21.3, 17.6, 15.0], "range_without_RPBE": [5.8, 4.8, 4.1]}}, "in_rev-vdW-DF2": {"bonded": "C to 1 Si (×2); N to 1 Si", "bonds_to_the_slab_Å": {"C1–Si(s)": [2.07], "C7–Si(s)": [2.0], "N9–Si(s)": [1.82]}, "own_bonds_Å": {"C1–C4": 1.43, "C4–O5": 1.31, "C4–C7": 1.48, "C7–N9": 1.46, "N9–C10": 1.47}, "bader_charge_e": -1.37, "bader_charges_e": {"C1": -0.44, "C4": 0.62, "O5": -1.1, "C7": -0.2, "N9": -1.36, "C10": 0.32}, "work_function_eV": {"clean": 5.01, "with_it": 4.08}, "largest_move_of_a_slab_atom_Å": 0.23, "wavenumbers_cm-1": "82 112 149 160 196 217 266 313 330 357 433 517 625 710 761 835 905 940 960 981 1029 1086 1098 1150 1154 1254 1362 1384 1403 1427 1441 1452 2859 2878 2932 2947 2976 3001 3059", "poses_and_their_eV_above_it_on_the_structures_mesh": [["C to 1 Si (×2); N to 1 Si", 0.0], ["C to 1 Si (×2); N to 1 Si", 0.08], ["C to 1 Si (×2); N to 1 Si", 0.13], ["C to 1 Si; C to 1 Ni; N to 2 Si", 0.13], ["C to 1 Si (×2); C to 1 Ni; N to 1 Ni and 1 Si", 0.25]], "structure_Å": "C1 0.00 0.00 1.98; H2 0.65 0.59 2.64; H3 -1.06 0.30 2.02; C4 0.21 -1.41 2.10; O5 1.41 -1.84 2.44; H6 1.34 -2.85 2.31; C7 -0.75 -2.47 1.69; H8 -1.64 -2.44 2.35; N9 -0.10 -3.78 1.68; C10 -0.59 -4.72 2.70; H11 -0.01 -5.65 2.64; H12 -1.65 -4.97 2.54; H13 -0.47 -4.29 3.71; Si(s) 0.63 0.56 0.09; Si(s) -1.58 -1.96 -0.05; Si(s) 0.57 -4.34 0.09"}, "run_times": ["a search for a fragment's poses with the learned potential PET-MAD (93 atoms): 1,047 s on 16 vCPUs (AMD EPYC).", "relaxations with a learned potential, and not DFT (93 atoms): 27 s on one shared H100.", "rev-vdW-DF2 relaxation of a slab, 6 runs (80 to 93 atoms): 40 to 333 s each on 16 vCPUs (AMD EPYC, Intel Xeon).", "rev-vdW-DF2 single point on a slab, with a search for lower electronic states, 3 runs (80 to 93 atoms): 25 to 300 s each on 16 vCPUs (AMD EPYC, Intel Xeon).", "r²SCAN+rVV10 single point on a slab, with a search for lower electronic states, 2 runs (80 to 93 atoms): 243 to 394 s each on 16 vCPUs (Intel Xeon).", "optB88-vdW single point on a slab, with a search for lower electronic states, 2 runs (80 to 93 atoms): 48 to 52 s each on 16 vCPUs (AMD EPYC, Intel Xeon).", "RPBE single point on a slab, with a search for lower electronic states, 2 runs (80 to 93 atoms): 28 to 86 s each on 16 vCPUs (AMD EPYC, Intel Xeon).", "rev-vdW-DF2 force constants of an adsorbate by finite differences in the DFT code, 3 runs (93 atoms): 449 to 1,109 s each on 16 vCPUs (Intel Xeon)."]}